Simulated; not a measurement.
{"formula": "Ni2O(BO3)", "space_group": "Pnma", "property": "infrared spectrum", "method": {"name": "r²SCAN+U (U = 2.4 eV on Ni), from the harmonic vibrations at Γ and the Born charges, with those charges from Berry phases, and with the electronic permittivity in HSE06", "program": "dft", "known_error": "In our tests of r²SCAN on 200 measured infrared and Raman lines of 41 crystals, half of the frequencies were within 1.6% and nine in ten within 7%, soft ones worst, but no intensity was compared with a measurement; none of those tests was on a magnet."}, "notes": ["In our tests HSE06's electronic permittivity was 5% below the measured one in MnO, and 7 to 25% below PBEsol+U's in four oxides.", "By symmetry, the optical modes are 14Ag + 7B1g + 14B2g + 7B3g, seen in Raman spectra alone; 13B1u + 6B2u + 13B3u, seen in infrared spectra alone; and 7Au, seen in neither.", "Only a few kinds of bond are examined in naming a mode's motion, so it may also stretch others.", "The magnetic order has less symmetry than the atoms, and the modes are averaged over its domains, so any splitting that it causes is left out.", "The lines are at their harmonic, transverse frequencies. Stability away from Γ wasn't calculated. Intensities are areas, averaged over directions and for a mole of the formula as it's written. A relative one has the largest as 100, and is null where symmetry forbids the line. Brackets give the direction of the field that is absorbed. Only the main shares of the kinetic energy are given.", "The remaining notes are on the crystal's structure and ground state.", "In our tests on oxides of divalent Mn or Ni, the gap in r²SCAN with a U was mostly too narrow, by up to 1.8 eV.", "r²SCAN+U can choose the wrong magnetic order, or give one to a crystal that really has none."], "caution": "Some of these results are doubtful; see the notes after them.", "structure": {"cell": {"a": 9.103, "b": 3.056, "c": 9.162}, "sites": [["Ni", "4c", 0.1116, 0.25, 0.1951], ["Ni", "4c", 0.1217, 0.25, 0.5631], ["B", "4c", 0.1581, 0.25, 0.8735], ["O", "4c", 0.0125, 0.25, 0.3877], ["O", "4c", 0.0108, 0.25, 0.8706], ["O", "4c", 0.2355, 0.25, 0.004], ["O", "4c", 0.2367, 0.25, 0.7434]], "relaxed_in": "r²SCAN+U (U = 2.4 eV on Ni)", "starting_structure": "a calculated one from the Alexandria database"}, "values": {"infrared_active_lines": 32, "strongest_line_cm-1": 1310, "its_intensity_km_per_mol": 1467, "total_intensity_km_per_mol": 5714, "highest_polar_longitudinal_frequency_cm-1": 1383, "lines": [{"frequency_cm-1": 87, "symmetry": "Au", "relative_intensity": null, "raman_active": false, "kinetic_energy": "Ni 65%, O 34%"}, {"frequency_cm-1": 104, "symmetry": "B3g", "relative_intensity": null, "raman_active": true, "kinetic_energy": "Ni 60%, O 39%"}, {"frequency_cm-1": 109, "symmetry": "B1g", "relative_intensity": null, "raman_active": true, "kinetic_energy": "Ni 68%, O 31%"}, {"frequency_cm-1": 119, "symmetry": "Au", "relative_intensity": null, "raman_active": false, "kinetic_energy": "Ni 69%, O 31%"}, {"frequency_cm-1": 148, "symmetry": "Ag", "relative_intensity": null, "raman_active": true, "kinetic_energy": "Ni 62%, O 31%"}, {"frequency_cm-1": 151, "symmetry": "B1u (∥ c)", "relative_intensity": 0, "raman_active": false, "kinetic_energy": "Ni 71%, O 28%"}, {"frequency_cm-1": 160, "symmetry": "B3u (∥ a)", "relative_intensity": 0, "raman_active": false, "kinetic_energy": "Ni 78%, O 21%"}, {"frequency_cm-1": 163, "symmetry": "B2u (∥ b)", "relative_intensity": 0, "raman_active": false, "kinetic_energy": "Ni 74%, O 26%"}, {"frequency_cm-1": 165, "symmetry": "Ag", "relative_intensity": null, "raman_active": true, "kinetic_energy": "Ni 69%, O 25%"}, {"frequency_cm-1": 183, "symmetry": "B3g", "relative_intensity": null, "raman_active": true, "kinetic_energy": "Ni 62%, O 30%"}, {"frequency_cm-1": 195, "symmetry": "B1g", "relative_intensity": null, "raman_active": true, "kinetic_energy": "Ni 70%, O 28%"}, {"frequency_cm-1": 204, "symmetry": "B2g", "relative_intensity": null, "raman_active": true, "kinetic_energy": "Ni 81%, O 18%"}, {"frequency_cm-1": 204, "symmetry": "Ag", "relative_intensity": null, "raman_active": true, "kinetic_energy": "Ni 78%, O 18%"}, {"frequency_cm-1": 218, "symmetry": "B3u (∥ a)", "relative_intensity": 0, "raman_active": false, "kinetic_energy": "Ni 73%, O 22%"}, {"frequency_cm-1": 225, "symmetry": "B2g", "relative_intensity": null, "raman_active": true, "kinetic_energy": "Ni 90%"}, {"frequency_cm-1": 231, "symmetry": "B1u (∥ c)", "relative_intensity": 2, "raman_active": false, "kinetic_energy": "Ni 73%, O 26%"}, {"frequency_cm-1": 238, "symmetry": "B2u (∥ b)", "relative_intensity": 2, "raman_active": false, "kinetic_energy": "O 83%", "motion": "stretches Ni–O"}, {"frequency_cm-1": 255, "symmetry": "B2g", "relative_intensity": null, "raman_active": true, "kinetic_energy": "Ni 74%, O 23%"}, {"frequency_cm-1": 265, "symmetry": "B1u (∥ c)", "relative_intensity": 0, "raman_active": false, "kinetic_energy": "Ni 76%, O 21%"}, {"frequency_cm-1": 266, "symmetry": "B3u (∥ a)", "relative_intensity": 0, "raman_active": false, "kinetic_energy": "Ni 53%, O 45%"}, {"frequency_cm-1": 269, "symmetry": "Au", "relative_intensity": null, "raman_active": false, "kinetic_energy": "O 79%, B 20%", "motion": "shifts BO₃ groups"}, {"frequency_cm-1": 270, "symmetry": "B1g", "relative_intensity": null, "raman_active": true, "kinetic_energy": "O 87%", "motion": "stretches Ni–O"}, {"frequency_cm-1": 283, "symmetry": "B3g", "relative_intensity": null, "raman_active": true, "kinetic_energy": "O 47%, Ni 40%"}, {"frequency_cm-1": 284, "symmetry": "B1u (∥ c)", "relative_intensity": 6, "raman_active": false, "kinetic_energy": "O 52%, Ni 40%"}, {"frequency_cm-1": 289, "symmetry": "Au", "relative_intensity": null, "raman_active": false, "kinetic_energy": "O 91%", "motion": "turns BO₃ groups"}, {"frequency_cm-1": 294, "symmetry": "B3u (∥ a)", "relative_intensity": 3, "raman_active": false, "kinetic_energy": "Ni 59%, O 38%"}, {"frequency_cm-1": 298, "symmetry": "Ag", "relative_intensity": null, "raman_active": true, "kinetic_energy": "O 55%, Ni 38%"}, {"frequency_cm-1": 307, "symmetry": "B2g", "relative_intensity": null, "raman_active": true, "kinetic_energy": "Ni 72%, O 24%"}, {"frequency_cm-1": 312, "symmetry": "B1g", "relative_intensity": null, "raman_active": true, "kinetic_energy": "O 77%, Ni 22%", "motion": "turns BO₃ groups"}, {"frequency_cm-1": 314, "symmetry": "B2u (∥ b)", "relative_intensity": 1, "raman_active": false, "kinetic_energy": "O 97%", "motion": "turns BO₃ groups"}, {"frequency_cm-1": 317, "symmetry": "B3g", "relative_intensity": null, "raman_active": true, "kinetic_energy": "O 98%", "motion": "turns BO₃ groups"}, {"frequency_cm-1": 320, "symmetry": "Ag", "relative_intensity": null, "raman_active": true, "kinetic_energy": "Ni 67%, O 33%"}, {"frequency_cm-1": 330, "symmetry": "B2g", "relative_intensity": null, "raman_active": true, "kinetic_energy": "O 63%, Ni 29%"}, {"frequency_cm-1": 331, "symmetry": "B1u (∥ c)", "relative_intensity": 11, "raman_active": false, "kinetic_energy": "O 86%", "motion": "stretches Ni–O"}, {"frequency_cm-1": 372, "symmetry": "B3u (∥ a)", "relative_intensity": 25, "raman_active": false, "kinetic_energy": "O 63%, Ni 28%", "motion": "shifts BO₃ groups"}, {"frequency_cm-1": 375, "symmetry": "Ag", "relative_intensity": null, "raman_active": true, "kinetic_energy": "O 68%, Ni 24%", "motion": "shifts BO₃ groups"}, {"frequency_cm-1": 376, "symmetry": "B2g", "relative_intensity": null, "raman_active": true, "kinetic_energy": "O 88%", "motion": "stretches Ni–O"}, {"frequency_cm-1": 378, "symmetry": "B1u (∥ c)", "relative_intensity": 16, "raman_active": false, "kinetic_energy": "O 70%, Ni 21%", "motion": "shifts BO₃ groups"}, {"frequency_cm-1": 379, "symmetry": "B3u (∥ a)", "relative_intensity": 0, "raman_active": false, "kinetic_energy": "O 91%", "motion": "turns BO₃ groups"}, {"frequency_cm-1": 390, "symmetry": "B2u (∥ b)", "relative_intensity": 9, "raman_active": false, "kinetic_energy": "O 62%, Ni 27%", "motion": "stretches Ni–O"}, {"frequency_cm-1": 394, "symmetry": "Au", "relative_intensity": null, "raman_active": false, "kinetic_energy": "O 67%, Ni 30%", "motion": "turns BO₃ groups"}, {"frequency_cm-1": 401, "symmetry": "B1g", "relative_intensity": null, "raman_active": true, "kinetic_energy": "O 62%, Ni 24%", "motion": "stretches Ni–O"}, {"frequency_cm-1": 408, "symmetry": "B3g", "relative_intensity": null, "raman_active": true, "kinetic_energy": "O 69%, Ni 25%", "motion": "turns BO₃ groups"}, {"frequency_cm-1": 416, "symmetry": "B2g", "relative_intensity": null, "raman_active": true, "kinetic_energy": "O 62%, Ni 26%", "motion": "shifts BO₃ groups"}, {"frequency_cm-1": 419, "symmetry": "Ag", "relative_intensity": null, "raman_active": true, "kinetic_energy": "O 65%, Ni 34%", "motion": "stretches Ni–O"}, {"frequency_cm-1": 424, "symmetry": "B2u (∥ b)", "relative_intensity": 15, "raman_active": false, "kinetic_energy": "O 71%, Ni 28%", "motion": "stretches Ni–O"}, {"frequency_cm-1": 427, "symmetry": "Au", "relative_intensity": null, "raman_active": false, "kinetic_energy": "O 71%, Ni 29%", "motion": "stretches Ni–O"}, {"frequency_cm-1": 428, "symmetry": "B3g", "relative_intensity": null, "raman_active": true, "kinetic_energy": "O 88%", "motion": "stretches Ni–O"}, {"frequency_cm-1": 431, "symmetry": "B1g", "relative_intensity": null, "raman_active": true, "kinetic_energy": "O 85%", "motion": "stretches Ni–O"}, {"frequency_cm-1": 462, "symmetry": "Ag", "relative_intensity": null, "raman_active": true, "kinetic_energy": "O 82%, Ni 17%", "motion": "stretches Ni–O"}, {"frequency_cm-1": 468, "symmetry": "B2g", "relative_intensity": null, "raman_active": true, "kinetic_energy": "O 88%", "motion": "stretches Ni–O"}, {"frequency_cm-1": 501, "symmetry": "B3u (∥ a)", "relative_intensity": 9, "raman_active": false, "kinetic_energy": "O 83%, Ni 17%", "motion": "stretches Ni–O"}, {"frequency_cm-1": 504, "symmetry": "B1u (∥ c)", "relative_intensity": 1, "raman_active": false, "kinetic_energy": "O 81%, Ni 17%", "motion": "stretches Ni–O"}, {"frequency_cm-1": 527, "symmetry": "B3u (∥ a)", "relative_intensity": 1, "raman_active": false, "kinetic_energy": "O 79%, Ni 19%", "motion": "stretches Ni–O"}, {"frequency_cm-1": 554, "symmetry": "B1u (∥ c)", "relative_intensity": 4, "raman_active": false, "kinetic_energy": "O 75%, Ni 25%", "motion": "stretches Ni–O"}, {"frequency_cm-1": 567, "symmetry": "Ag", "relative_intensity": null, "raman_active": true, "kinetic_energy": "O 93%", "motion": "stretches Ni–O"}, {"frequency_cm-1": 571, "symmetry": "B2g", "relative_intensity": null, "raman_active": true, "kinetic_energy": "O 92%", "motion": "stretches Ni–O"}, {"frequency_cm-1": 604, "symmetry": "B1u (∥ c)", "relative_intensity": 8, "raman_active": false, "kinetic_energy": "O 85%", "motion": "bends BO₃ groups"}, {"frequency_cm-1": 607, "symmetry": "B3u (∥ a)", "relative_intensity": 0, "raman_active": false, "kinetic_energy": "O 84%", "motion": "bends BO₃ groups"}, {"frequency_cm-1": 615, "symmetry": "B2g", "relative_intensity": null, "raman_active": true, "kinetic_energy": "O 89%", "motion": "bends BO₃ groups"}, {"frequency_cm-1": 617, "symmetry": "Ag", "relative_intensity": null, "raman_active": true, "kinetic_energy": "O 89%", "motion": "bends BO₃ groups"}, {"frequency_cm-1": 648, "symmetry": "B3u (∥ a)", "relative_intensity": 4, "raman_active": false, "kinetic_energy": "O 89%", "motion": "bends BO₃ groups"}, {"frequency_cm-1": 649, "symmetry": "B1u (∥ c)", "relative_intensity": 0, "raman_active": false, "kinetic_energy": "O 90%", "motion": "bends BO₃ groups"}, {"frequency_cm-1": 649, "symmetry": "B2g", "relative_intensity": null, "raman_active": true, "kinetic_energy": "O 91%", "motion": "bends BO₃ groups"}, {"frequency_cm-1": 651, "symmetry": "Ag", "relative_intensity": null, "raman_active": true, "kinetic_energy": "O 90%", "motion": "bends BO₃ groups"}, {"frequency_cm-1": 709, "symmetry": "Au", "relative_intensity": null, "raman_active": false, "kinetic_energy": "B 74%, O 26%", "motion": "bends BO₃ groups"}, {"frequency_cm-1": 711, "symmetry": "B3g", "relative_intensity": null, "raman_active": true, "kinetic_energy": "B 72%, O 27%", "motion": "bends BO₃ groups"}, {"frequency_cm-1": 711, "symmetry": "B2u (∥ b)", "relative_intensity": 15, "raman_active": false, "kinetic_energy": "B 72%, O 27%", "motion": "bends BO₃ groups"}, {"frequency_cm-1": 713, "symmetry": "B1g", "relative_intensity": null, "raman_active": true, "kinetic_energy": "B 71%, O 29%", "motion": "bends BO₃ groups"}, {"frequency_cm-1": 940, "symmetry": "B2g", "relative_intensity": null, "raman_active": true, "kinetic_energy": "O 97%", "motion": "stretches B–O symmetrically"}, {"frequency_cm-1": 944, "symmetry": "B3u (∥ a)", "relative_intensity": 3, "raman_active": false, "kinetic_energy": "O 96%", "motion": "stretches B–O symmetrically"}, {"frequency_cm-1": 952, "symmetry": "B1u (∥ c)", "relative_intensity": 1, "raman_active": false, "kinetic_energy": "O 98%", "motion": "stretches B–O symmetrically"}, {"frequency_cm-1": 962, "symmetry": "Ag", "relative_intensity": null, "raman_active": true, "kinetic_energy": "O 98%", "motion": "stretches B–O symmetrically"}, {"frequency_cm-1": 1164, "symmetry": "Ag", "relative_intensity": null, "raman_active": true, "kinetic_energy": "B 75%, O 25%", "motion": "stretches B–O antisymmetrically"}, {"frequency_cm-1": 1164, "symmetry": "B1u (∥ c)", "relative_intensity": 98, "raman_active": false, "kinetic_energy": "B 75%, O 25%", "motion": "stretches B–O antisymmetrically"}, {"frequency_cm-1": 1186, "symmetry": "B3u (∥ a)", "relative_intensity": 6, "raman_active": false, "kinetic_energy": "B 72%, O 28%", "motion": "stretches B–O antisymmetrically"}, {"frequency_cm-1": 1202, "symmetry": "B2g", "relative_intensity": null, "raman_active": true, "kinetic_energy": "B 72%, O 28%", "motion": "stretches B–O antisymmetrically"}, {"frequency_cm-1": 1310, "symmetry": "B3u (∥ a)", "relative_intensity": 100, "raman_active": false, "kinetic_energy": "B 71%, O 29%", "motion": "stretches B–O antisymmetrically"}, {"frequency_cm-1": 1322, "symmetry": "Ag", "relative_intensity": null, "raman_active": true, "kinetic_energy": "B 72%, O 28%", "motion": "stretches B–O antisymmetrically"}, {"frequency_cm-1": 1332, "symmetry": "B1u (∥ c)", "relative_intensity": 49, "raman_active": false, "kinetic_energy": "B 70%, O 30%", "motion": "stretches B–O antisymmetrically"}, {"frequency_cm-1": 1345, "symmetry": "B2g", "relative_intensity": null, "raman_active": true, "kinetic_energy": "B 71%, O 29%", "motion": "stretches B–O antisymmetrically"}]}, "ground_state": {"method": "r²SCAN+U", "program": "dft", "energy_above_hull_meV_per_atom": 10, "magnetic_order": "antiferromagnetic"}, "notes_on_the_results": {"notes": ["The second strongest line, at 1164 cm⁻¹, is 98% as strong as the strongest, so a small error could make them change places.", "The Born charges, as means over directions and each element's atoms, are 2.07 for Ni, 2.22 for B and −1.59 for O. A line's dipole needn't follow from the mean Born charges, since their principal values run from 0.79 to 2.90 for Ni, from 0.56 to 4.69 for B and from −3.70 to 0.95 for O.", "The remaining notes are on the crystal's structure and ground state.", "The pattern of the opposed spins is in doubt, since the order that was lowest in rougher runs seems to lack a change of structure by which the ground state gained.", "In its magnetic order, a distortion strains the crystal by up to 2.0% and shifts atoms by up to 0.08 Å, which is averaged out in the structure that is given."]}, "run_times": {"this_property": ["r²SCAN+U finite-difference Γ-point phonons with their ground state (56 atoms, 72 k-points, spin-polarised): 99 min on 16 vCPUs (Intel Xeon).", "r²SCAN+U single point with Berry-phase polarisation, 43 runs (56 atoms, 96 k-points, spin-polarised): 50 s to 5.7 min each on 16 vCPUs (Intel Xeon), summing to 2.5 h.", "HSE06 single point (56 atoms, 16 k-points, spin-polarised): 54 min on 16 vCPUs (Intel Xeon).", "HSE06 DFPT permittivity and Born charges with their ground state (56 atoms, 16 k-points, further k-points of its own for the field's response, spin-polarised): 24 min on 32 vCPUs (AMD EPYC).", "Together these used 94 vCPU-hours."]}}